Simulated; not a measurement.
{"formula": "Cu2TaF8", "space_group": "P-3m1", "property": "magnetic ordering temperature, exchange couplings and magnons", "method": {"name": "r²SCAN linear response, with a classical Monte Carlo", "program": "The DFT code and UppASD 6.0.2", "known_error": "Our tests had too few crystals with such spins to give its error, but a weak ferromagnet's temperature can be over ten times too high."}, "notes": ["These values belong to the calculated collinear order, which may well not be the real one, and another order would have others.", "The spins are turned slightly, with all the electrons free to relax, and the energy is mapped on E = −Σ J e·e over pairs of unit vectors, so a positive J favours parallel spins.", "The response is on a k-mesh of 832 points, with 122 empty bands and a smearing of 0.1 eV.", "The response leaves out the U with which the crystal was relaxed.", "The Curie–Weiss temperature is much rougher than an ordering temperature, and can have the wrong sign where couplings compete.", "The values leave out spin–orbit coupling.", "The remaining notes are on the crystal's structure and ground state.", "r²SCAN+U can choose the wrong magnetic order, or give one to a crystal that really has none."], "caution": "Some of these results are doubtful; see the notes after them.", "values": {"curie_temperature_K": null}, "structure": {"cell": {"a": 6.486, "c": 3.989}, "sites": [["Cu", "2d", "1/3", "2/3", 0.2682], ["Ta", "1a", 0, 0, 0], ["F", "2d", "1/3", "2/3", 0.7669], ["F", "6i", 0.1431, 0.8569, 0.2557]], "relaxed_in": "r²SCAN+U (U = 3 eV on Cu)", "starting_structure": "a calculated one from the Alexandria database"}, "ground_state": {"method": "r²SCAN+U", "program": "dft", "energy_above_hull_meV_per_atom": 141, "magnetic_order": "ferromagnetic", "kind_of_order_is_decided_in_this_method": false}, "notes_on_the_results": {"notes": ["This response gave KCuF₃ over four times its measured temperature, so for a fluoride with spins on Cu none of the figures below is given as a value.", "An oxide or a halide without a gap is often a false metal, whose couplings can be far from the real crystal's.", "In this calculation it is a metal. Its spins are Cu 0.50 μB, with what they induce around them.", "The chief couplings in meV, each with the first atom's number of such neighbours: Cu–Cu +24.1 (2 at 3.99 Å), 0.00 (3 at 4.18 Å), +0.01 (6 at 6.49 Å), +0.24 (3 at 7.79 Å), −1.3 (2 at 7.98 Å).", "All of one atom's couplings add up to: Cu +46.1 meV. The model fades them out between 7 and 14 Å, and each sum is of the faded ones, though the chief couplings are given whole.", "In the model this order is stable against every small turn, so no spiral, canting or other order lies lower.", "In a classical Monte Carlo (UppASD) it orders at 23 K, against 178 K in mean field. Its couplings of over a twentieth of the strongest join the spins only into chains. The Monte Carlo's figure then rests on what little holds the order together, and on the shape of the sample that was simulated, so it isn't given as a value. Whether and where the real crystal orders would also depend on quantum fluctuations and on the anisotropy, which is left out. The Curie–Weiss temperature is +178 K.", "Magnons, by UppASD's linear spin-wave theory without anisotropy: their band is 392 meV wide, and the stiffness D of ħω = Dq² is 79 meV Å², the geometric mean of three principal values that run from 20 to 1200. That is an exchange stiffness A of 0.22 pJ/m. The higher magnons would be broadened by the electrons' spin flips. The model holds these small moments at a fixed size, so its magnons may be far off.", "The remaining notes are on the crystal's structure and ground state.", "The lowest calculated mixture of competing phases rests on the fitted energy of Cu, with which that metal's compounds are usually off by 0.1 eV for each of its atoms, and seldom by over 0.3. Alloys and other metal-rich compounds of Cu are left out in r²SCAN+U, and one of them might lower the mixture.", "The magnetic order is undecided, since the lowest states are too close to rank with confidence.", "The Cu ions lie on a symmetry axis and, by a rough count from the net moment, may have their d level partly filled, and no run started from a Jahn–Teller distortion that alternates from ion to ion. So r²SCAN+U could have missed a gap that needs such a distortion, or an order of the orbitals or charges.", "The ground state's Fermi level lies about 0.6 eV above a gap of about 1.2 eV, with 1 electron between them for every 11 atoms, and about 0.5 eV below a gap of about 0.7 eV, with 1 hole between them for every 11 atoms.", "The crystal comes out as a metal with its U, which suits insulators: a U favours moments, and an order of charges or orbitals that would open a gap can be missed."]}, "run_times": {"this_property": ["r²SCAN single point (11 atoms, 144 k-points, spin-polarised, light settings): 18 s on 4 vCPUs (AMD EPYC).", "r²SCAN single point with exchange couplings (11 atoms, 832 k-points, spin-polarised): 17 min on 16 vCPUs (AMD EPYC).", "UppASD, classical Heisenberg Monte Carlo temperature scan with the model's ground state and spin waves (2 spins and 174 couplings per cell, supercells of some thousands of spins): 25 s on 16 vCPUs (AMD EPYC).", "Together these used 4.6 vCPU-hours."]}}